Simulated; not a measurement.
{"formula": "Fe7Pt", "space_group": "Im-3m", "property": "magnetocrystalline anisotropy and orbital moments", "method": {"name": "r²SCAN with spin–orbit coupling, by second variation with a local stand-in for r²SCAN's exchange–correlation kernel in the spins' response", "program": "dft", "known_error": "We haven't tested its orbital moments against measurements."}, "notes": ["Orbital moments are means over a site's atoms, within atomic spheres, in second variation, and positive where parallel to the atom's spin.", "The finest k-mesh has 512 points, with 65 empty bands and a smearing of 0.1 eV.", "An element's sites are numbered as they come in the structure.", "The remaining notes are on the crystal's structure and ground state.", "r²SCAN puts the magnetic metals Cr, Fe and Co too low in energy beside many of their compounds, so one that has been made can seem unstable, most of all where that element is among its competing phases.", "r²SCAN can give a metal moments that are too large, or that the real one lacks, and can choose the wrong order."], "structure": {"cell": {"a": 5.827}, "sites": [["Fe", "6b", 0, 0.5, 0.5], ["Fe", "8c", 0.25, 0.25, 0.25], ["Pt", "2a", 0, 0, 0]], "relaxed_in": "r²SCAN", "starting_structure": "a calculated one, made by putting other elements into a structure from the Materials Project or the Crystallography Open Database and relaxing it with the learned potential PET-OMat"}, "values": {"anisotropy_constant_MJ_per_m3": null, "spin_magnetisation_T": 2.34, "orbital_moments_μB": {"spins along a": {"Fe1": 0.043, "Fe2": 0.061, "Pt": 0.096}}}, "ground_state": {"method": "r²SCAN", "program": "dft", "energy_above_hull_meV_per_atom": 9, "magnetic_order": "ferromagnetic"}, "notes_on_the_results": {"notes": ["Spin–orbit coupling is added to the collinear state by second variation. In r²SCAN the spin moments within atomic spheres are Fe1 2.81, Fe2 2.96, Pt 0.58 μB.", "The crystal and its order are cubic, so to second order in the coupling no direction is favoured. The fourth-order constant that is left isn't calculated. In a metal it is usually some hundredths of a MJ/m³, but can be much more where an atom has a large orbital moment.", "The remaining notes are on the crystal's structure and ground state.", "Another structure of this formula, one from our own calculations in space group Cmmm, lies 5 meV per atom below the crystal."]}, "run_times": {"this_property": ["r²SCAN single point with force-theorem magnetic anisotropy (8 atoms, 8×8×8 k-mesh, spin-polarised): 37 s on 4 vCPUs (AMD EPYC)."]}}